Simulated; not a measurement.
{"what": "Modifying a surface, as before an etch: added Br, on bare Mo(100)", "coverage": "4 Br atoms in the cell, which is 5.1 per nm², or 1/2 for each (1×1) cell of the unreconstructed face", "series": "The coverage changes, through 1, 2, 4, 6, 8 and 12 in the cell.", "method": "Plane-wave PAW DFT in our DFT code, with a smooth cutoff centred on 570 eV, a shifted 4×4 mesh, a dipole correction, and Gaussian smearing of 0.2 eV, extrapolated to zero. Slabs and gases were relaxed in r²SCAN+rVV10. RPBE and rev-vdW-DF2 are single points on the r²SCAN+rVV10 structures and lattice, and of those only rev-vdW-DF2 has dispersion. The cell keeps the untreated lattice, so a modified layer can be strained. Energies have no zero-point, thermal or spin–orbit terms, and none is a barrier. Each slab's energy had a search for lower electronic states, spin-polarised ones included. Each gas is the lowest of a few shapes, in each functional's own lowest spin, which needn't be the measured ground state.", "starting_surface": "Mo₅₆, over 79.1 Å². The slab was cut from the bulk crystal, with 7 atomic layers. The lowest 2 are held at the bulk's places. It lacks any reconstruction that needs a larger cell or another number of atoms, which the real clean face can have.", "search": "Basin hopping with short anneals, on the learned potentials PET-MAD-XS and PET-MAD-S (1.6), which have no spin, tried 8,389 structures, with the added atoms on the surface, in its bonds and beneath it. The lowest structures at a lower coverage (repeated at other sites) and with other added elements were also tried here, first on a learned potential. The structure shown was missed by this coverage's own search, and made by repeating a lower coverage's changes at other sites. The surface's own atoms could move, but none was added or lost. A structure didn't count if a molecule had come off, if two like added atoms had bonded, if one lay among the held atoms, or if it stood over 6 Å above the starting top. DFT calculated 9 of them and relaxed 9, with PET-MAD-S choosing the optimiser's steps. 8 others went uncalculated, for want of time. The lowest in this cell needn't be the real surface's form, nor one that it can reach.", "known_errors": "This kind's check against measurements passed for structures, and missed for energies and levels. In r²SCAN+rVV10, 25 bond lengths of adatoms on metals, Si and Ge were off by a mean 1.3% (0.03 Å), and the commonest site was right in all 30 layers, though for I on Ni(100) the lowest structure was a rebuilt one, and not the measured overlayer. It overbound H, O, Cl and I on metals by a mean 12% of the bond to the free atom (0.41 eV in 14 cases, against a mark of 8%), and by 28% in the four with a halogen. On those 14, rev-vdW-DF2 erred by 12% and RPBE by 5%. They take the lowest calculated coverage, which can be below the measured one. In r²SCAN+rVV10, eight changes of a work function, ionisation energy or electron affinity were off by a mean 38% (0.51 eV, against a mark of 25%), and 11 of 12 measured signs were right. The largest error was 87% (2.6 eV), for O on diamond, where the search found a rebuilt layer that the real surface needn't have. Against nine measured enthalpies of reactions among main-group gases, the bare electronic energies were off by a mean 2% (0.16 eV) in r²SCAN+rVV10, 8% in RPBE, 5% in rev-vdW-DF2 and 2% in HSE06. Against four of tungsten's fluorides, which also lack spin–orbit coupling, r²SCAN+rVV10 overbound by a mean 7% (0.9 eV). Removal energies haven't been checked against measurements, and aren't etch rates. They can jump by several eV between coverages, with how well the hole heals. Of about 1,600 whose remaining atoms another calculation also reached, a fifth were over 10% lower with the rest in its lowest known form. RPBE's removal energies can be far below the others'. In one test each on Si, TiN and HfO₂, relaxing the slabs in RPBE at its own volume raised them by 1, 5 and 19% (up to 0.65 eV), which closed under a fifth of that difference. A second search, twice as hard and from another seed, ended over 0.05 eV a cell above or below the first in 3 of 78 plain overlayers, and in 33 of 76 rebuilt layers. Those 33 differed by a median 3% of the mean reaction energy (0.04 eV), and four by over 10%. On the same structures and one k-point, VASP differed from our DFT code by a mean 0.7% in both 173 reaction energies (0.01 eV) and 100 removal energies (0.03 eV). ", "doubts": ["Some of these results are doubtful; see the notes after them."], "lowest_structure_in_r²SCAN+rVV10": "The added atoms lie on the surface, and break none of its back bonds.", "reaction_energies_eV (negative is downhill)": [{"reaction": "1/2 Br₂(g) → Br(surface)", "mean_from_the_starting_surface": {"r²SCAN+rVV10": -3.25, "RPBE": -2.49, "rev-vdW-DF2": -2.96}, "methods_on_its_sign": "they agree", "mean_from_2_to_4_in_the_cell": {"r²SCAN+rVV10": -3.21, "RPBE": -2.43, "rev-vdW-DF2": -2.87}}, {"reaction": "Br(g) → Br(surface)", "mean_from_the_starting_surface": {"r²SCAN+rVV10": -4.41, "RPBE": -3.61, "rev-vdW-DF2": -4.2}, "methods_on_its_sign": "they agree"}, {"reaction": "HBr(g) → Br(surface) + 1/2 H₂(g)", "mean_from_the_starting_surface": {"r²SCAN+rVV10": -2.72, "RPBE": -2.01, "rev-vdW-DF2": -2.52}, "methods_on_its_sign": "they agree"}], "taking_off_an_atom": {"about": "The energy to take one atom of the surface into the gas, alone or with ligands from within 5 Å. PET-MAD-S ranked up to 12 unlike atoms that have enough within that reach, mostly with only their own and the nearest others, and DFT relaxed what the easiest of those left behind. That had no further search, so each value is an upper bound on its reaction's energy in this cell. A lone atom was taken from a modified site. Bonds and moves are net changes, since a like atom can drop into the hole. Only these products were tried.", "from_this_surface": [{"leaves_as": "Mo(g)", "its_unpaired_electrons_in_r²SCAN+rVV10": 6, "energy_eV": {"r²SCAN+rVV10": 6.54, "RPBE": 6.19, "rev-vdW-DF2": 7.26}, "methods_on_the_sign": "they agree", "bonds_cut": {"Mo–Mo": 6, "Mo–Br": 2}, "atoms_tried": 2, "largest_move_of_the_rest_Å": 0.37, "doubts": ["Some of these results are doubtful; see the notes after them."], "with_the_rest_in_its_lowest_known_form": {"about": "Another calculation reached a lower structure of the remaining atoms, by taking Mo off the surface with added Br (4 in the cell), in another structure of that surface. Getting there from this one may take several hops, which weren't calculated.", "energy_eV": {"r²SCAN+rVV10": 6.4, "RPBE": 5.83, "rev-vdW-DF2": 7.1}, "doubts": ["Some of these results are doubtful; see the notes after them."], "notes_on_the_results": {"doubts": ["It's magnetic in r²SCAN+rVV10 (11.5 μB over all atoms) but hardly or not at all in RPBE, so that may be r²SCAN's known excess of magnetism."]}}, "notes_on_the_results": {"doubts": ["It's magnetic in r²SCAN+rVV10 (11.4 μB over all atoms) but hardly or not at all in RPBE, so that may be r²SCAN's known excess of magnetism."]}}, {"leaves_as": "MoBr₄(g)", "its_unpaired_electrons_in_r²SCAN+rVV10": 2, "energy_eV": {"r²SCAN+rVV10": 10.1, "RPBE": 7.33, "rev-vdW-DF2": 9.6}, "methods_on_the_sign": "they agree", "bonds_cut": {"Mo–Mo": 6, "Mo–Br": 14}, "net_bonds_gained_by_the_rest": {"Mo–Mo": -1}, "its_ligands": "It had 2 of its 4 ligands, and took 2 from other atoms.", "atoms_tried": 1, "largest_move_of_the_rest_Å": 0.37, "doubts": ["Some of these results are doubtful; see the notes after them."], "notes_on_the_results": {"doubts": ["It's magnetic in r²SCAN+rVV10 (11.4 μB over all atoms) but hardly or not at all in RPBE, so that may be r²SCAN's known excess of magnetism."]}}], "from_the_starting_surface": [{"leaves_as": "Mo(g)", "its_unpaired_electrons_in_r²SCAN+rVV10": 6, "energy_eV": {"r²SCAN+rVV10": 6.42, "RPBE": 5.95, "rev-vdW-DF2": 7.12}, "methods_on_the_sign": "they agree", "bonds_cut": {"Mo–Mo": 6}, "atoms_tried": 3, "largest_move_of_the_rest_Å": 0.22, "doubts": ["Some of these results are doubtful; see the notes after them."], "notes_on_the_results": {"doubts": ["It's magnetic in r²SCAN+rVV10 (11.4 μB over all atoms) but hardly or not at all in RPBE, so that may be r²SCAN's known excess of magnetism."]}}]}, "the_modified_layer": {"about": "All in r²SCAN+rVV10, as means over each group. For the surface's own atoms, two numbers are the values before and after the modification. Bonds are judged by distance. A back bond joins two of the starting surface's atoms, other than H and terminal groups, and counts as broken once it's 25% longer or another atom has gone into it. ICOHP (more negative for a stronger covalent bond, and not a bond energy) and the bond order ICOBI come from our DFT code's own, still provisional projection, and compare only between bonds of the same elements. Bader's charges are left out where their basins are in doubt. Löwdin's depend on the projection, and show only trends.", "added_atoms": [{"atoms": "4 Br, bonded to 4 Mo", "height_over_those_Å": 1.86, "Bader_charge_e": -0.62, "Löwdin_charge_e": -0.29, "Br–Mo": {"length_Å": 2.911, "range_Å": [2.82, 3.01], "ICOHP_eV": -1.18, "ICOBI": 0.2}}], "lowest_and_highest_added_atom_over_the_starting_top_Å": [1.91, 1.91], "mean_distance_to_the_nearest_like_added_atom_Å": {"Br": 4.44}, "the_surface's_atoms": [{"atoms": "8 Mo, bonded to 2 Br of the added atoms", "rise_Å": 0.05, "Bader_charge_e": [-0.1, 0.19], "change_of_Löwdin_charge_e": 0.16, "back_bonds_an_atom": {"before": 6.0, "kept": 6.0}, "kept_back_bonds": {"to": "Mo", "length_Å": [2.713, 2.74], "ICOHP_eV": [-2.18, -2.07], "ICOBI": [0.605, 0.589]}}], "broken_back_bonds_in_the_cell": 0, "the_cell's_net_and_summed_absolute_moments_μB": {"before": [6.67, 10.8], "after": [6.9, 10.9], "note": "9.0 of that last sum lies on the held atoms at the slab's back, and not in the modified layer."}}, "levels_eV": {"work_function_before_and_after": {"r²SCAN+rVV10": [4.15, 4.35], "RPBE": [3.91, 4.16], "rev-vdW-DF2": [4.36, 4.47]}, "its_change": {"r²SCAN+rVV10": 0.2, "RPBE": 0.25, "rev-vdW-DF2": 0.11}}, "other_structures": {"others_that_r²SCAN+rVV10_relaxed_to_within_0.01_to_0.2_eV_a_cell": 2, "some_with_other_sites_or_bonds (which needn't be the next lowest)": [{"r²SCAN+rVV10_energy_above_this_one_eV_a_cell": 0.02, "added_atoms": "2 Br bonded to 2 Mo; 2 Br bonded to 4 Mo. Broken bonds of the surface's own: 0."}]}, "structure": {"about": "Relaxed in r²SCAN+rVV10, in Cartesian Å, and without its 32 deepest atoms.", "cell": [[8.893, 0.0, 0.0], [0.0, 8.893, 0.0], [0.0, 0.0, 29.0]], "added": ["Br 6.76 6.67 13.21", "Br 2.32 6.67 13.21", "Br 6.76 2.22 13.21", "Br 2.32 2.22 13.21"], "others": ["Mo 6.41 4.45 11.38", "Mo 1.97 4.45 11.38", "Mo 1.97 8.89 11.38", "Mo 6.41 8.89 11.38", "Mo 4.66 6.67 11.33", "Mo 0.22 6.67 11.33", "Mo 0.22 2.22 11.32", "Mo 4.66 2.22 11.32", "Mo 8.89 4.45 9.87", "Mo 4.44 4.45 9.87", "Mo 8.89 0.00 9.87", "Mo 4.44 0.00 9.87", "Mo 2.24 2.22 9.81", "Mo 6.68 2.22 9.81", "Mo 6.68 6.67 9.81", "Mo 2.24 6.67 9.81", "Mo 8.88 6.67 8.27", "Mo 4.44 6.67 8.27", "Mo 4.44 2.22 8.27", "Mo 8.88 2.22 8.27", "Mo 2.22 0.00 8.27", "Mo 6.67 4.45 8.27", "Mo 6.67 0.00 8.27", "Mo 2.22 4.45 8.27"]}, "notes_on_the_results": {"doubts": ["It's magnetic in r²SCAN+rVV10 (10.9 μB over all atoms) but hardly or not at all in RPBE, so that may be r²SCAN's known excess of magnetism.", "Of the starting surface: It's magnetic in r²SCAN+rVV10 (10.8 μB over all atoms) but hardly or not at all in RPBE, so that may be r²SCAN's known excess of magnetism."]}, "run_times": ["r²SCAN+rVV10 relaxation of the starting surface in our DFT code, with other functionals' single points (56 atoms): 2,791 s on 32 vCPUs (AMD EPYC).", "r²SCAN+rVV10 relaxations of a gas in our DFT code, with other functionals' single points, 6 runs (1 to 5 atoms): 29 to 1,034 s each on 8 vCPUs (AMD EPYC).", "r²SCAN+rVV10 relaxations with the treatment undone, in our DFT code (56 atoms): 1,593 s on 32 vCPUs (AMD EPYC 9755).", "r²SCAN+rVV10 relaxations of the surfaces that products leave behind, in our DFT code, with other functionals' single points, 2 runs (55 to 59 atoms): 1,841 to 8,655 s each on 32 vCPUs (AMD EPYC, AMD EPYC 9755).", "basin hopping on the learned potentials PET-MAD-XS and PET-MAD-S (1.6), 2 runs (60 atoms): 383 to 478 s each on 16 vCPUs (AMD EPYC, Intel Xeon).", "r²SCAN+rVV10 relaxations of a coverage's candidates in our DFT code, with other functionals' single points, 2 runs (60 atoms): 2,545 to 16,986 s each on 32 vCPUs (AMD EPYC 9755, Intel Xeon).", "relaxations with a learned potential, and not DFT, 2 runs (60 atoms): 1 to 2 s each on one shared H100."]}